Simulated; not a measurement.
{"formula": "PbInBr3", "space_group": "P2_1/m", "property": "band gap", "method": {"name": "HSE06, without phonons or spin–orbit coupling, but for the values that name the coupling", "program": "dft", "known_error": "In our tests on 56 compounds of Tl, Pb or Bi, HSE06 without spin–orbit coupling missed the measured gap by 0.5 eV on average, and was usually too wide."}, "notes": ["HSE06's band edges were sought on its k-mesh, at points where the ground state's bands lie at or near their edges, and where its own levels pointed to a narrower gap. So a place that symmetry doesn't fix is usually taken from those bands, and is only rough.", "The change that spin–orbit coupling makes to the gap is from HSE06 made self-consistent with it.", "If this is a halide perovskite, its gap with the coupling is far too narrow: in our tests by 0.5 eV with germanium, and in static cubic cells by 1.1 to 2.1 with tin and 1.5 with lead.", "Coordinates of k are in the reciprocal axes of the conventional cell."], "caution": "The crystal's structure or ground state is in some doubt; see the notes after the results.", "values": {"band_gap_eV": 2.71, "gap_type": "indirect, but nearly direct", "valence_top_at": "near k = (0.05, 0, 0.23)", "conduction_bottom_at": "near k = (0.07, 0, −0.4)", "least_direct_gap_eV": 2.74, "least_direct_gap_at": "near k = (0.07, 0, −0.29)", "band_gap_with_spin_orbit_eV": 2.39, "gap_type_with_spin_orbit": "indirect", "least_direct_gap_with_spin_orbit_eV": 2.42}, "structure": {"cell": {"a": 8.664, "b": 4.417, "c": 9.234, "beta": 95.36}, "sites": [["Pb", "2e", 0.1619, 0.25, 0.1583], ["In", "2e", 0.6296, 0.25, 0.3017], ["Br", "2e", 0.087, 0.25, 0.8188], ["Br", "2e", 0.3021, 0.25, 0.4586], ["Br", "2e", 0.618, 0.25, 0.8892]], "relaxed_in": "r²SCAN+rVV10", "starting_structure": "a calculated one from the Alexandria database"}, "ground_state": {"method": "r²SCAN+rVV10", "program": "dft", "energy_above_hull_meV_per_atom": 47, "band_gap_eV": 2.33, "band_gap_with_spin_orbit_eV": 2.01, "magnetic_order": "none"}, "notes_on_the_results": {"notes": ["At their nearest, the two edges' k-points lie 0.14 Å⁻¹ apart.", "The remaining notes are on the crystal's structure and ground state.", "Another structure of this formula, one built by analogy with a form of PbInCl₃, in space group Cmcm, lies 21 meV per atom below the crystal."]}, "run_times": {"this_property": ["HSE06 single point with band energies, 2 runs (10 atoms): 8 s (12 k-points, bands at 5 k-points) and 19 s (45 k-points, bands at 11 k-points) on 16 vCPUs.", "HSE06+SOC single point with band energies (10 atoms, 12 k-points, bands at 5 k-points): 34 s on 16 vCPUs (AMD EPYC).", "Together these used 16 vCPU-minutes."]}}